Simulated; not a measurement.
{"formula": "InP", "space_group": "F-43m", "property": "the optical frequencies, with the atoms that move in each", "method": {"name": "lattice dynamics at Γ, starting from the crystal as relaxed in HSE06", "program": "our DFT code", "run_in": "HSE06", "as_run": ["Our DFT code calculated the vibrations at Γ by perturbation theory in HSE06, for the relaxed crystal."], "in_general": "The harmonic frequencies at the zone centre of the primitive cell are calculated in the ground state's own method and magnetic order, for a metal or an insulator. They leave out the longitudinal shift, anharmonicity and the rest of the zone, so they can't show that a crystal is stable. Against 15 or more crystals' measurements, r²SCAN's and HSE06's highest frequency was typically 2 or 3% off, more if soft. Our DFT code gives the force constants, or VASP the forces on displaced atoms, from which our own scripts take them. The scripts impose the crystal's symmetry and the acoustic sum rule, and find the modes."}, "notes": ["Our DFT code calculated the vibrations at Γ by perturbation theory in HSE06, for the relaxed crystal."], "values": {"lowest_optical_vibration_at_Γ_in_cm⁻¹": 300, "highest_vibration_at_Γ_without_the_longitudinal_shift_in_cm⁻¹": 300}, "structure": {"cell": {"a": 5.901}, "sites": [["In", "4a", 0, 0, 0], ["P", "4c", 0.25, 0.25, 0.25]], "relaxed_in": "HSE06", "starting_structure": "a measured one from the Crystallography Open Database"}, "notes_on_the_results": {"notes": ["Optical vibrations at Γ in cm⁻¹: 300 (×3). Its kinetic energy is 79% P and 21% In. In a polar crystal these are the transverse frequencies.", "Each element's frequency in cm⁻¹, if one of its atoms moved in every primitive cell, all in step, with the other atoms held, as a root mean square over sites and directions: In 138 and P 267. The root mean square of all the frequencies at Γ, with the three acoustic ones as zero, is 212 cm⁻¹."]}, "run_times": {"this_calculation": ["Our DFT code, HSE06 DFPT Γ-point phonons with their ground state (2 atoms, 432 k-points): 38 s on 16 vCPUs (Intel Xeon)."]}}